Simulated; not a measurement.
{"formula": "Ba3Sr4Ca3", "space_group": "Pm", "property": "orbital make-up of the electronic states", "method": {"name": "r²SCAN, with Löwdin's projections of the states", "program": "our DFT code", "known_error": "In our tests on 61 crystals, our DFT code and VASP agreed within 0.05 eV on a centre and 1 point on a share nine times in ten, but another choice of orbitals often changes a share by 10 to 60% of itself, and typically moves a centre by 0.1 eV, or by 0.3 for an early metal's d and 0.7 for a metal's p."}, "notes": ["Our DFT code projects the states on free atoms' orbitals, made orthogonal by Löwdin's method, and our own script averages over energy, so counts and shares are approximate.", "A shell's centre is the mean energy of the middle 80% of its filled states, over all its element's atoms, and its marks are the means around their 10% and 90% points. Its count includes its share of the bonds, so a formally empty shell has one too.", "Energies are from the Fermi level, and states are counted down to −17 eV. A shell may have gaps between its marks, so its centre is a mean and needn't be a level. Weight in a distant band can pull a mark far out, and the centre too.", "Densities of states are of both spins, and are converged to about 5%, except beside narrow peaks and in dips. Those at the Fermi level are averaged over about 0.1 eV, so beside a steep edge they take in its tail.", "The rest of the states lies in shells that aren't named, such as most elements' outer s, or in no orbital, as between the atoms. Most metals' empty p shells aren't projected on, so their neighbours' counts and shares take in part of that weight.", "The empty d shells of Ba, Sr and Ca are projected on for the shares, and not for the counts.", "The d shells of Ba, Sr and Ca are wide enough to take in part of the neighbours' states, so their weight at the Fermi level can be too high.", "These states are calculated without spin–orbit coupling, which would split Ba 5p."], "caution": "The crystal's structure or ground state is in some doubt; see the notes after the results.", "values": {"filled_shells": {"Ba 5p": {"electrons_per_atom": 6.0, "centre_eV": -14.69, "lower_mark_eV": -14.9, "upper_mark_eV": -14.5}}, "states_at_the_fermi_level_per_eV_per_atom": 0.73, "mean_states_per_eV_per_atom_in_ranges_from_the_fermi_level": {"−1.5 to 0 eV": 0.92, "−0.3 to 0 eV": 1.09, "0 to 0.3 eV": 0.85, "0 to 1.5 eV": 1.53}, "shares_at_the_fermi_level_percent": {"Sr 4d": 34, "Ba 5d": 29, "Ca 3d": 17, "the rest": 20}, "states_at_the_fermi_level_per_eV_per_atom_of_its_element": {"Ba 5d": 0.7, "Sr 4d": 0.63, "Ca 3d": 0.42}}, "structure": {"cell": {"a": 10.872, "b": 4.245, "c": 12.408, "beta": 99.96}, "sites": [["Ba", "1a", 0, 0, 0], ["Ba", "1a", 0.4262, 0, 0.5843], ["Ba", "1b", 0.1018, 0.5, 0.3402], ["Sr", "1a", 0.0702, 0, 0.6515], ["Sr", "1a", 0.4059, 0, 0.1831], ["Sr", "1a", 0.5958, 0, 0.9075], ["Sr", "1a", 0.7476, 0, 0.4335], ["Ca", "1b", 0.2914, 0.5, 0.8809], ["Ca", "1b", 0.7374, 0.5, 0.1621], ["Ca", "1b", 0.7782, 0.5, 0.7204]], "relaxed_in": "r²SCAN", "starting_structure": "a calculated one from the Alexandria database"}, "ground_state": {"method": "r²SCAN", "program": "our DFT code", "energy_above_hull_meV_per_atom": 52, "magnetic_order": "antiferromagnetic", "kind_of_order_is_decided_in_this_method": false}, "notes_on_the_results": {"notes": ["Within 1.5 eV of the Fermi level the density of states, per eV and atom and averaged over about 0.1 eV, is highest (1.93) at the upper end of that range. Within 1.5 eV of the Fermi level it is lowest (0.61) at the lower end of that range.", "The remaining notes are on the crystal's structure and ground state.", "The crystal's relaxation began in space group Amm2 with 10 atoms in the primitive cell, and didn't keep that symmetry.", "The magnetic order is undecided, since a start with parallel spins from this structure ends lower. DFT often gives a metal weak moments that the real one lacks, so this one's may not be real.", "Relaxed from the crystal's structure, a start with parallel spins ends as low or lower, so the magnetic order is in doubt."]}, "run_times": {"this_property": ["Our DFT code, r²SCAN single point with density of states, with its SCF unconverged, 2 runs (20 atoms, 108 k-points, 288-point k-mesh for the density of states, spin-polarised): 27 to 39 min each on 16 vCPUs (Intel Xeon).", "Our DFT code, r²SCAN single point with density of states, 2 runs (20 atoms, 108 k-points, 288-point k-mesh for the density of states, spin-polarised): 42 to 60 min each on 32 vCPUs (Intel Xeon).", "Together these used 72 vCPU-hours.", "Of these, the runs added for the analysis of the shells (methods run: r²SCAN) used 33 vCPU-hours.", "Of these, the runs added for the analysis of the Fermi level (methods run: r²SCAN) used 39 vCPU-hours.", "A calculation may also rest on runs that weren't added for it."]}}